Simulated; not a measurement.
{"formula": "Li3NdSb2", "space_group": "P-3m1", "property": "optical response and colour of a metal", "method": {"name": "r²SCAN", "program": "our DFT code", "known_error": "In our tests on 21 metals, its reflectance near 633 nm missed the measured one by 4 percentage points in the median, but by 19 to 28 in copper, TiN and AuAl₂, and in an earlier test by 38 in VN."}, "notes": ["The spectrum is that of independent particles, without local fields or spin–orbit coupling. The free electrons' damping isn't calculated, but taken as 0.1 eV. The transitions between bands are smeared by 0.1 eV, and their lifetimes, which would smooth peaks and dips, are left out.", "A reflectance is a flat surface's at normal incidence, and the colour is that of its mirror reflection in daylight. They and ε are means over polarisations. The film is free-standing and has that mean ε, and the sunlight is AM1.5G. The sphere is far smaller than the wavelength, and a value for a range is a mean over photon energy. The dip is the lowest clear local minimum from 390 to 750 nm, and its place is only rough.", "The 4f electrons of Nd are held in the core, so every transition from or to them is missing.", "The remaining notes are on the crystal's structure and ground state.", "Nd is calculated as trivalent, with its 4f electrons held in the core, so their moment and levels are left out. Its PAW file is pslibrary's, regenerated with an added f projector that was set by agreement with VASP.", "The ground state's values with spin–orbit coupling are our DFT code's without it, plus the changes that VASP finds in r²SCAN, since our DFT code can't add it with our PAW files that hold 4f electrons in the core."], "caution": "Some of these results are doubtful; see the notes after them.", "structure": {"cell": {"a": 4.592, "c": 7.353}, "sites": [["Li", "1a", 0, 0, 0], ["Li", "2d", "1/3", "2/3", 0.1451], ["Nd", "1b", 0, 0, 0.5], ["Sb", "2d", "1/3", "2/3", 0.7556]], "relaxed_in": "r²SCAN", "starting_structure": "a calculated one from the Materials Project"}, "values": {"unscreened_plasma_energy_of_free_electrons_eV": null, "polarisation_of_plasmon_and_onset": "none, as they are those of the mean ε", "lowest_plasmon_eV": null, "interband_onset_eV": 0.93, "reflectance_percent": {"450 nm": 41, "550 nm": 39, "633 nm": 42, "650 nm": 42}, "permittivity_at_633_nm": {"ε1": 9.5, "ε2": 14}, "dip_in_reflectance": {"wavelength_nm": 520, "reflectance_percent": 36}, "interband_ε2": {"0.5 eV": 0.1, "0.75 eV": 0.02, "1 eV": 2.4, "1.25 eV": 9.9, "1.5 eV": 11, "2 eV": 14, "3 eV": 11, "5 eV": 10}, "colour_CIELAB": {"L*": 69, "a*": 4, "b*": -1, "C*": 4}, "sunlight_absorbed_by_an_opaque_piece_percent": 59, "daylight_through_a_10_nm_film_percent": 36, "width_of_hyperbolic_range_eV": 0.0, "absorption_of_a_small_sphere_in_water_um2_per_um3": {"400 to 700 nm": 12, "700 to 1350 nm": 2.7}, "mean_interband_ε2_from_800_to_2500_nm": 4.7}, "ground_state": {"method": "r²SCAN", "program": "our DFT code", "energy_above_hull_meV_per_atom": 0, "magnetic_order_without_4f_moments": "none"}, "notes_on_the_results": {"notes": ["In this method it is a semimetal, whose few free carriers depend on how the Fermi level is smeared. Their plasma energy comes out about 0.4 eV (0.4 across c and 0.5 along c), which is too rough to count as a value, and the plasmon gets none either.", "Up to 8 eV, the mean ε₂ of the transitions between bands has local peaks of 15 at 1.8 eV and 12 at 2.8 eV. It first reaches 1 at 0.93 eV.", "At 633 nm, by axis, ε is 9.4 + 17i across c and 9.8 + 8.1i along c. Depending on the polarisation, it reflects 45% across c and 34% along c, a contrast of 11 points.", "The absorption of a small sphere of it in water has no strong, clear peak between 0.5 and 5 eV, but rises to 47 μm² per μm³ by 5 eV. The sphere's plasmon needs ε₁ near −3.5 and a small ε₂.", "From 4.54 eV to 5.23 eV, ε₁ is negative for one polarisation and positive for another. But to count as hyperbolic it has to be larger in size than ε₂ in both, and no such range is 0.05 eV wide. Within that stretch it comes nearest at 4.74 eV, where ε is 2.2 + 11i across c and −2.6 + 13i along c.", "The remaining notes are on the crystal's structure and ground state.", "The ground state's bands, in r²SCAN, touch or overlap only slightly, and that functional can close a real gap."]}, "run_times": {"this_property": ["Our DFT code, r²SCAN single point with independent-particle optics (6 atoms, 450 k-points, 44 empty bands): 3.6 min on 4 vCPUs (AMD EPYC)."]}}